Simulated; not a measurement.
{"formula": "CaCoB14", "space_group": "Imma", "property": "refractive index and optical absorption", "method": {"name": "r²SCAN by independent particles, moved to HSE06's gap, without excitons, local fields, phonons or spin–orbit coupling", "program": "dft", "known_error": "We have no test on magnets, and in our tests on 54 other crystals with direct gaps over 1.2 eV, it missed the refractive index measured below the gap by 3% on average."}, "notes": ["HSE06 can open a false gap in a magnetic chalcogenide, pnictide or intermetallic compound of V, Cr, Fe, Co or Ni that is really a metal, or make a real gap far too wide: in one of our tests three times the measured one.", "The onsets share the error of HSE06's gap. In our tests on 44 magnetic insulators of 3d metals, HSE06 missed the measured gap, mostly an edge of absorption, by 0.7 eV on average, and was usually too wide.", "The remaining notes are on the crystal's structure and ground state.", "r²SCAN puts the magnetic metals Cr, Fe and Co too low in energy beside many of their compounds, so one that has been made can seem unstable, most of all where that element is among its competing phases.", "r²SCAN can choose the wrong magnetic order, or give one to a crystal that really has none."], "caution": "Some of these results are doubtful; see the notes after them.", "structure": {"cell": {"a": 5.864, "b": 10.468, "c": 8.271}, "sites": [["Ca", "4e", 0, 0.25, 0.6406], ["Co", "4c", 0.25, 0.25, 0.25], ["B", "8h", 0, 0.0888, 0.1675], ["B", "8h", 0, 0.142, 0.3711], ["B", "8h", 0, 0.1659, 0.9665], ["B", "16j", 0.1599, 0.0581, 0.8387], ["B", "16j", 0.249, 0.08, 0.0456]], "relaxed_in": "r²SCAN", "starting_structure": "a calculated one from the Alexandria database"}, "values": {"refractive_index_at_long_wavelengths": 3.34, "electronic_permittivity": 11.1, "refractive_index_at_589_nm": 4.53, "refractive_index_at_589_nm_by_polarisation": {"along a": 4.38, "along b": 5.11, "along c": 4.19}, "birefringence_at_long_wavelengths": 0.143, "birefringence_at_589_nm": 0.919, "abbe_number": null, "onset_of_direct_absorption_at_1_per_μm_eV": 1.7, "onset_above_band_gap_eV": 0.17, "onset_of_direct_absorption_at_10_per_μm_eV": 1.98, "direct_absorption_at_589_nm_per_μm": 35, "efficiency_of_an_ideal_solar_cell_0.5_μm_thick_by_direct_absorption_percent": 24.8}, "ground_state": {"method": "r²SCAN", "program": "dft", "energy_above_hull_meV_per_atom": 76, "magnetic_order": "antiferromagnetic"}, "notes_on_the_results": {"notes": ["Every transition is moved up by 1.31 eV, which makes the least direct gap 1.69 eV, as in HSE06. The band gap in HSE06 is 1.53 eV, and without phonons nothing is absorbed between the two.", "The transition across r²SCAN's least direct gap is weak: its Kane energy 2|p|²/m is 0.08 eV, as a mean over polarisations (0.00 along a, 0.24 along b and 0.00 along c). The first transition at that point whose mean Kane energy is 1 eV or more lies 2.54 eV higher.", "Some polarisation reaches 1 per μm at 1.69 eV, and at 1.83 eV all of them do, a spread of 0.15 eV. By axis, it is first reached at 1.83 eV along a, 1.69 eV along b and 1.81 eV along c.", "Up to 9 eV, the mean ε₂, smoothed by 0.1 eV, has peaks of 10 at 2.2 eV and 12 at 7.5 eV.", "Light of 589 nm lies above the direct gap, so the index there is the real part of a complex one, which we haven't tested and which can change fast with the wavelength. The mean index doesn't rise from 656 nm to 486, where it is 4.25 and 3.55, so it has no Abbe number.", "Sunlight (AM1.5G) offers 28.1 mA/cm² above the band gap of 1.53 eV, of which a film 500 nm thick on a mirror, with no reflection at its front, absorbs 22.1 by direct transitions. With only the radiative loss of a perfect absorber with that gap, a film's efficiency would be 24.8%. That is as uncertain as the absorption near the edge.", "The shift exceeds the gap that it corrects, so the strength of the absorption near the edge is uncertain. Where that absorption is strong, the index is uncertain too, even at long wavelengths. In a magnet one shift for all transitions is crude, and those within an ion's own shell, which colour many such crystals, are missing.", "The remaining notes are on the crystal's structure and ground state.", "Calculated moments can open a gap as narrow as this crystal's in one that is really a metal, as r²SCAN's do in TaSe₂, though a real gap may also be wider."]}, "run_times": {"this_property": ["HSE06 single point with band energies (64 atoms, 18 k-points, bands at 8 k-points, spin-polarised): 91 s on 16 vCPUs (AMD EPYC).", "r²SCAN single point with independent-particle optics (64 atoms, 96 k-points, 48-point k-mesh for the optics, 314 bands, k·p interpolation between the k-points, spin-polarised): 2.8 min on 16 vCPUs (AMD EPYC).", "r²SCAN single point with independent-particle optics (64 atoms, 96 k-points, 1 k-point for the optics, 110 empty bands, spin-polarised): 1.9 min on 16 vCPUs (AMD EPYC).", "Together these used 99 vCPU-minutes."]}}